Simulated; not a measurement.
{"formula": "Fe2Pd3Au3", "space_group": "Pmmm", "property": "electric field gradients and quadrupole couplings", "method": {"name": "r²SCAN", "program": "our DFT code", "known_error": "These runs use our DFT code's usual PAW data, as the ground state did."}, "notes": ["The gradients are for atoms at rest. Vzz is the tensor's principal value of largest size. A coupling is the size of eQVzz/h, for the isotope's tabulated quadrupole moment Q (Stone, IAEA, INDC(NDS)-0833, 2021). A site's number counts its element's sites in the structure's order.", "Spin–orbit coupling is left out, which can move the gradients at and beside Au. In our tests it moved some heavy elements' by next to nothing, and Bi's in Bi₂Se₃ by over half.", "The gradients are those of the magnetic state, whose order, uneven filling of the orbitals or slight distortion can give a site a gradient or an asymmetry that the structure's symmetry forbids. Where it makes a site's atoms differ, the largest is given. An NQR line leaves out the hyperfine field of that order, which would split it.", "The remaining notes are on the crystal's structure and ground state.", "r²SCAN puts the magnetic metals Cr, Fe and Co too low in energy beside many of their compounds, so one that has been made can seem unstable, most of all where that element is among its competing phases.", "r²SCAN can give a metal moments that are too large, or that the real one lacks, and can choose the wrong order."], "caution": "Some of these results are doubtful; see the notes after them.", "values": {"sites": {"Fe": {"Vzz_1e21_V_per_m2": 10.0, "asymmetry": 0.18}, "Pd1": {"Vzz_1e21_V_per_m2": -3.2, "asymmetry": 0.89, "isotope": "105Pd", "quadrupole_coupling_size_MHz": 51.0, "highest_NQR_line_MHz": 13.7}, "Pd2": {"Vzz_1e21_V_per_m2": -6.02, "asymmetry": 0.56, "isotope": "105Pd", "quadrupole_coupling_size_MHz": 96.1, "highest_NQR_line_MHz": 27.3}, "Pd3": {"Vzz_1e21_V_per_m2": -5.35, "asymmetry": 0.13, "isotope": "105Pd", "quadrupole_coupling_size_MHz": 85.4, "highest_NQR_line_MHz": 25.5}, "Au1": {"Vzz_1e21_V_per_m2": -7.19, "asymmetry": 0.54, "Vzz_axis": "along b", "isotope": "197Au", "quadrupole_coupling_size_MHz": 95.1, "highest_NQR_line_MHz": 49.8}, "Au2": {"Vzz_1e21_V_per_m2": -9.73, "asymmetry": 0.27, "Vzz_axis": "along c", "isotope": "197Au", "quadrupole_coupling_size_MHz": 129, "highest_NQR_line_MHz": 65.2}}}, "structure": {"cell": {"a": 3.992, "b": 3.993, "c": 7.72}, "sites": [["Fe", "2q", 0, 0, 0.2405], ["Pd", "1b", 0.5, 0, 0], ["Pd", "1e", 0, 0.5, 0], ["Pd", "1g", 0, 0.5, 0.5], ["Au", "1d", 0.5, 0, 0.5], ["Au", "2t", 0.5, 0.5, 0.2463]], "relaxed_in": "r²SCAN", "starting_structure": "a calculated one from the Materials Project"}, "ground_state": {"method": "r²SCAN", "program": "our DFT code", "energy_above_hull_meV_per_atom": 34, "magnetic_order": "antiferromagnetic"}, "notes_on_the_results": {"notes": ["By Löwdin's projections in our DFT code, Au1's d orbitals hold 9.71 electrons, and dxy + dx²−y² − (dxz + dyz)/2 − dz² is 0.00, with z along the axis of Vzz; Au2's d orbitals hold 9.70 electrons, and dxy + dx²−y² − (dxz + dyz)/2 − dz² is −0.01, with z along the axis of Vzz. These counts move charge from anions to cations, so they compare only between sites with like neighbours, and to about 0.03 electron. A positive imbalance makes Vzz more positive, but uneven p orbitals, which aren't counted, often outweigh it.", "The gradient at Pd1, Pd2 and Pd3 is what is left of large parts that cancel. In our repeats of gradients over 0.3 × 10²¹ V/m² that passed our other checks, our DFT code's and VASP's sizes differed by over a quarter at 3 of 36 sites of Pd.", "The gradient at Au1 and Au2 is less sure than the known error says. Those of linear gold(I) were 11 to 38% too small, and those of square-planar gold(III) up to 1.9 mm/s off, most of all where the measured one is near zero.", "At Fe, Pd1, Pd2 and Pd3, a coarser mesh of k-points may change the gradient by up to a quarter, or by 0.04 × 10²¹ V/m² where it is small.", "Where the asymmetry is near 1, Vzz's sign and axis say little."]}, "run_times": {"this_property": ["Our DFT code, r²SCAN single point with electric field gradients (16 atoms, 784 k-points, spin-polarised): 4.3 min on 16 vCPUs (Intel Xeon).", "Our DFT code, r²SCAN single point with electric field gradients on a coarser k-mesh as a check (16 atoms, 360 k-points, spin-polarised): 55 s on 16 vCPUs (Intel Xeon).", "Our DFT code, r²SCAN single point (16 atoms, 360 k-points, spin-polarised): 47 s on 16 vCPUs (AMD EPYC).", "Together these used 95 vCPU-minutes."]}}